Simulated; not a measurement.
{"formula": "Ta2O5", "space_group": "Cm", "property": "point defect", "of": {"defect": "S on O's site", "site": ["O", "2a", 0.5946, 0, 0.3662]}, "method": {"name": "HSE06 supercell at one k-point, with the atoms held where r²SCAN left them after a search in PBEsol, and corrected for its size", "program": "VASP 6.6.1, with our DFT code for the band gap and the permittivities, and pydefect 0.10.1 for the correction"}, "notes": ["In such a compound of Ta, HSE06's gap may be too wide as well as too narrow, and the levels' depths err with it.", "The remaining notes are on the crystal's structure and ground state.", "In a wide-gap oxide of Ti, V, Nb, Ta, Mo or W, the gap in r²SCAN is typically 0 to 15% below the measured edge of absorption, by our tests."], "caution": "Some of these results are doubtful; see the notes after them.", "structure": {"cell": {"a": 12.646, "b": 6.989, "c": 7.149, "beta": 121.84}, "sites": [["Ta", "2a", 0, 0, 0], ["Ta", "2a", 0.0483, 0, 0.5536], ["Ta", "2a", 0.4796, 0, 0.4523], ["Ta", "2a", 0.5438, 0, 0.0457], ["Ta", "4b", 0.2739, 0.2641, 0.0405], ["O", "2a", 0.0739, 0, 0.3191], ["O", "2a", 0.3158, 0, 0.161], ["O", "2a", 0.5091, 0, 0.7393], ["O", "2a", 0.5946, 0, 0.3662], ["O", "2a", 0.7285, 0, 0.1449], ["O", "2a", 0.8262, 0, 0.9457], ["O", "2a", 0.9562, 0, 0.7042], ["O", "4b", 0.1249, 0.208, 0.0603], ["O", "4b", 0.165, 0.1949, 0.737], ["O", "4b", 0.4238, 0.2005, 0.9943], ["O", "4b", 0.4255, 0.269, 0.3751]], "relaxed_in": "r²SCAN", "starting_structure": "a calculated one from the Materials Project"}, "values": {"host_band_gap_eV": 4.64, "stable_charges": [4, 0], "further_charges_may_be_stable": true, "transition_levels": [{"charges": "+4/0", "above_valence_band_eV": 2.22, "below_conduction_band_eV": 2.41}]}, "ground_state": {"method": "r²SCAN", "program": "our DFT code", "energy_above_hull_meV_per_atom": 56, "magnetic_order": "none"}, "notes_on_the_results": {"notes": ["Charges from +4 to −2 were calculated, in a supercell of 84 atoms whose images lie 10.0 Å apart. There, at one mean-value k-point, away from Γ, VASP relaxed 28 defect structures with PBEsol, and then, with r²SCAN, the best at each charge that the defect held. A relaxation stops, often at its first step in the second functional, once it is predicted to gain under 4 meV more in the first or 8 meV in the second, and that gain is counted. One that runs out of steps may have up to 50 meV left. The size correction (after Kumagai and Oba) uses a static permittivity of 22 to 33 by axis. Of three sites it is on the one that is lowest at a charge of 0, by 1.12 and 2.35 eV in PBEsol. Its other charges were started only there, and on another site its levels may differ. Of the eleven sites that O has, only three were calculated.", "VASP then ran HSE06 on five of the defect's structures and on the perfect cell, with the atoms held. Those are the states that were stable in r²SCAN or might become so, and the hybrid hasn't tested any other charge. The valence-band top is the perfect cell's highest level, moved by r²SCAN's step from its k-point to the true top, and the gap of 4.6 eV is HSE06's by our DFT code. These values leave out spin–orbit coupling, which narrows the ground state's gap by 0.04 eV.", "As the Fermi level rises through the gap, the defect's charge goes from +4 to 0. (+4/0) lies 2.22 eV above the valence-band top and 2.41 eV below the conduction-band bottom. It takes more than one electron at once (negative U), and there the charge +3 lies 0.41 eV higher, +2 lies 0.50 eV higher and +1 lies 0.71 eV higher. No negative state was found to be stable in the gap.", "Counting from the valence-band top, the study from r²SCAN's energies, in the same gap, has (+4/0) at 2.14 eV.", "At a charge of 0, it has 2 Ta at 2.27 to 2.51 Å, where O had 2 Ta at 1.85 to 2.03 Å, and lies 0.6 Å off the site. At a charge of +4, it has 2 O at 1.64 to 1.70 Å, where O had 2 Ta at 1.85 to 2.03 Å (of which 2 Ta are now 3.13 to 3.47 Å away), and lies 2.0 Å off the site, and one O atom has moved 2.6 Å towards the defect's site.", "At a charge of +3, HSE06 leaves a force of 0.8 eV/Å, net of any in the perfect cell, on an atom of a localised state that misses being stable by 0.41 eV, so that state might gain up to some tenths of an eV by relaxing.", "No charge more positive than +4 was calculated, though it may reach one, so a level may be missing. At a charge of +4 it has moved so far that it is really an interstitial beside a vacancy. An electron that might trap itself beside it wasn't sought. Only the nearest neighbours are listed, so longer bonds may be left out.", "The remaining notes are on the crystal's structure and ground state.", "The crystal lies 56 meV per atom above another structure of this formula, one built by analogy with a form of Nb₂O₅, in space group C2/c.", "Another structure of this formula, one from the Materials Project in space group C2/m, lies 42 meV per atom below the crystal."], "on_the_method": {"known_error": "This sort of defect wasn't checked systematically, but donors' levels deeper than 0.1 eV were 0.3 eV from measured ones on average, and anion vacancies' 0.5 eV."}}, "run_times": {"this_property": ["Our DFT code, r²SCAN single point (21 atoms, 48 k-points): 16 s on 4 vCPUs (AMD EPYC).", "Our DFT code, HSE06 single point with band energies (21 atoms, 3×3×3 k-mesh, bands at 6 k-points): 1.9 min on 16 vCPUs (AMD EPYC).", "Our DFT code, r²SCAN single point with band energies (21 atoms, 75 k-points, bands at 4 k-points): 26 s on 4 vCPUs (AMD EPYC).", "Our DFT code, r²SCAN DFPT Γ-point phonons, permittivity and Born charges with their ground state (21 atoms, 48 k-points, further k-points of its own for the field's response): 69 s on 16 vCPUs (AMD EPYC).", "pydefect, finite-size charge corrections, 30 runs: 2 to 5 s each on 4 vCPUs, summing to 76 s.", "Its runs, timed or not, include those on the perfect crystal, and the semilocal search for the defect's structures."]}}